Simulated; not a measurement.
{"series": "Core levels of the products of the adsorption of fluorinating gases on TiN(111), with a full layer of O in the places of the next N, and H on one O in three", "what_changes": "the gas", "about": "These values are gathered from the members' own records, and the series may have further members that aren't given here. A pair of members is compared in the methods that have both. The methods disagree on it if two put it in opposite orders, each by more than any stated margin, and it's otherwise too close to tell if one is within that margin. Signs are counted likewise. A percentage is null where the mean size is within the margin. Agreement between methods doesn't show that they're right.", "quantities": [{"quantity": "F 1s binding energy from the Fermi level, in eV", "methods_and_checks": ["Plane-wave PAW DFT in VASP 6.6.1, as the difference of total energies with and without a core hole, corrected on a surface for the hole's periodic images. Each functional takes the same structure, which r²SCAN+rVV10 in our DFT code relaxed, mostly from a learned potential's proposal. Each element's binding energies are tied to one measured line, so the functionals' agreement on their size shows little, and it's their changes between members that test them. The runs have a frozen core, and on our test molecules r²SCAN's 2p shifts of Al, Si, P and S were on average 6 to 7% larger than all-electron PySCF's, by up to 0.6 eV, and some metals' were off by as large a share or more. A small shift whose initial- and final-state parts nearly cancel can be off by a larger one. A member with unlike atoms of an element gives the sort that its note names. Unless the quantity names an element, that atom can be of another element from one member to the next, as the one that binds comes first. Outside metals each face has its own zero, its vacuum level, so a change of binding energy between faces includes that of their potentials, and spectra wouldn't show it as it stands. Members can differ in their site and coverage, and their own records have the known errors."], "members": [{"member": "F2", "note": "1s of F, bonded to Ti of the surface; its sort is unchecked against measurements", "r²SCAN": 684.76, "RPBE": 684.66, "PBEsol": 684.71}, {"member": "NF3", "note": "1s of F, bonded to Ti of the surface; its sort is unchecked against measurements", "r²SCAN": 684.56, "RPBE": 684.45, "PBEsol": 684.53}, {"member": "SF6", "note": "1s of F, bonded to Ti of the surface; its sort is unchecked against measurements", "r²SCAN": 684.75, "RPBE": 684.61, "PBEsol": 684.68}, {"member": "ClF3", "note": "1s of F, bonded to Ti of the surface; the mean of 1 at 683.84 and 1 at 684.52 in r²SCAN; its sort is unchecked against measurements", "r²SCAN": 684.18, "RPBE": 684.1, "PBEsol": 684.17}, {"member": "XeF2", "note": "1s of F, bonded to Ti of the surface; its sort is unchecked against measurements", "r²SCAN": 684.75, "RPBE": 684.64, "PBEsol": 684.7}], "agreement": {"margin": 0.1, "all methods": {"on_each_member's_sign": {"agree": 5, "disagree": 0}, "on_each_pair's_order": {"agree": 7, "disagree": 0, "too_close_to_tell": 3}}, "RPBE against r²SCAN": {"on_each_member's_sign": {"agree": 5, "disagree": 0}, "on_each_pair's_order": {"agree": 7, "disagree": 0, "too_close_to_tell": 3}, "mean_difference": -0.108, "mean_absolute_difference_as_percent_of_the_mean_size": 0.0, "mean_absolute_difference_in_changes_between_members_as_percent_of_their_mean_size": 9.6}, "PBEsol against r²SCAN": {"on_each_member's_sign": {"agree": 5, "disagree": 0}, "on_each_pair's_order": {"agree": 7, "disagree": 0, "too_close_to_tell": 3}, "mean_difference": -0.042, "mean_absolute_difference_as_percent_of_the_mean_size": 0.0, "mean_absolute_difference_in_changes_between_members_as_percent_of_their_mean_size": 10.4}}}, {"quantity": "shift of the named atom's line from the free molecule's, in eV", "methods_and_checks": ["Plane-wave PAW DFT in VASP 6.6.1, as the difference of total energies with and without a core hole, corrected on a surface for the hole's periodic images. Each functional takes the same structure, which r²SCAN+rVV10 in our DFT code relaxed, mostly from a learned potential's proposal. Each element's binding energies are tied to one measured line, so the functionals' agreement on their size shows little, and it's their changes between members that test them. The runs have a frozen core, and on our test molecules r²SCAN's 2p shifts of Al, Si, P and S were on average 6 to 7% larger than all-electron PySCF's, by up to 0.6 eV, and some metals' were off by as large a share or more. A small shift whose initial- and final-state parts nearly cancel can be off by a larger one. A member with unlike atoms of an element gives the sort that its note names. Unless the quantity names an element, that atom can be of another element from one member to the next, as the one that binds comes first. Outside metals each face has its own zero, its vacuum level, so a change of binding energy between faces includes that of their potentials, and spectra wouldn't show it as it stands. Members can differ in their site and coverage, and their own records have the known errors."], "members": [{"member": "F2", "note": "1s of F, bonded to Ti of the surface; counted from free F2's F bonded to F; its sort is unchecked against measurements", "r²SCAN": -8.5, "RPBE": -8.66, "PBEsol": -8.57}, {"member": "NF3", "note": "1s of F, bonded to Ti of the surface; counted from free NF3's F bonded to N; its sort is unchecked against measurements", "r²SCAN": -6.75, "RPBE": -6.8, "PBEsol": -6.69}, {"member": "SF6", "note": "1s of F, bonded to Ti of the surface; counted from free SF6's F bonded to S; its sort is unchecked against measurements", "r²SCAN": -6.65, "RPBE": -6.62, "PBEsol": -6.55}, {"member": "ClF3", "note": "2p3/2 of Cl, bonded to Ti of the surface; counted from free ClF3's Cl bonded to 3 F; its sort is unchecked against measurements", "r²SCAN": -11.5, "RPBE": -11.32, "PBEsol": -11.19}, {"member": "XeF2", "note": "1s of F, bonded to Ti of the surface; counted from free XeF2's F bonded to Xe; its sort is unchecked against measurements", "r²SCAN": -3.11, "RPBE": -3.28, "PBEsol": -3.2}], "agreement": {"margin": 0.1, "all methods": {"on_each_member's_sign": {"agree": 5, "disagree": 0}, "on_each_pair's_order": {"agree": 9, "disagree": 0, "too_close_to_tell": 1}}, "RPBE against r²SCAN": {"on_each_member's_sign": {"agree": 5, "disagree": 0}, "on_each_pair's_order": {"agree": 9, "disagree": 0, "too_close_to_tell": 1}, "mean_difference": -0.034, "mean_absolute_difference_as_percent_of_the_mean_size": 1.6, "mean_absolute_difference_in_changes_between_members_as_percent_of_their_mean_size": 4.8}, "PBEsol against r²SCAN": {"on_each_member's_sign": {"agree": 5, "disagree": 0}, "on_each_pair's_order": {"agree": 9, "disagree": 0, "too_close_to_tell": 1}, "mean_difference": 0.062, "mean_absolute_difference_as_percent_of_the_mean_size": 1.7, "mean_absolute_difference_in_changes_between_members_as_percent_of_their_mean_size": 5.2}}}, {"quantity": "shift from the substrate's own line, of a surface atom that the species has changed, in eV", "methods_and_checks": ["Plane-wave PAW DFT in VASP 6.6.1, as the difference of total energies with and without a core hole, corrected on a surface for the hole's periodic images. Each functional takes the same structure, which r²SCAN+rVV10 in our DFT code relaxed, mostly from a learned potential's proposal. Each element's binding energies are tied to one measured line, so the functionals' agreement on their size shows little, and it's their changes between members that test them. The runs have a frozen core, and on our test molecules r²SCAN's 2p shifts of Al, Si, P and S were on average 6 to 7% larger than all-electron PySCF's, by up to 0.6 eV, and some metals' were off by as large a share or more. A small shift whose initial- and final-state parts nearly cancel can be off by a larger one. A member with unlike atoms of an element gives the sort that its note names. Unless the quantity names an element, that atom can be of another element from one member to the next, as the one that binds comes first. Outside metals each face has its own zero, its vacuum level, so a change of binding energy between faces includes that of their potentials, and spectra wouldn't show it as it stands. Members can differ in their site and coverage, and their own records have the known errors."], "members": [{"member": "F2", "note": "2p3/2 of surface Ti bonded to 3 O, and to 2 F of the species; its sort is unchecked against measurements", "r²SCAN": 1.76, "RPBE": 1.6, "PBEsol": 1.56}, {"member": "NF3", "note": "2p3/2 of surface Ti bonded to 3 O, and to 2 F and N of the species; its sort is unchecked against measurements", "r²SCAN": 1.48, "RPBE": 1.3, "PBEsol": 1.25}, {"member": "SF6", "note": "2p3/2 of surface Ti bonded to 3 O, and to 2 F of the species; its sort is unchecked against measurements", "r²SCAN": 1.76, "RPBE": 1.6, "PBEsol": 1.56}, {"member": "ClF3", "note": "2p3/2 of surface Ti bonded to 3 O, and to 2 F and Cl of the species; its sort is unchecked against measurements", "r²SCAN": 2.03, "RPBE": 1.82, "PBEsol": 1.78}, {"member": "XeF2", "note": "2p3/2 of surface Ti bonded to 3 O, and to 2 F of the species; its sort is unchecked against measurements", "r²SCAN": 1.76, "RPBE": 1.6, "PBEsol": 1.56}], "agreement": {"margin": 0.1, "all methods": {"on_each_member's_sign": {"agree": 5, "disagree": 0}, "on_each_pair's_order": {"agree": 7, "disagree": 0, "too_close_to_tell": 3}}, "RPBE against r²SCAN": {"on_each_member's_sign": {"agree": 5, "disagree": 0}, "on_each_pair's_order": {"agree": 7, "disagree": 0, "too_close_to_tell": 3}, "mean_difference": -0.174, "mean_absolute_difference_as_percent_of_the_mean_size": 9.9, "mean_absolute_difference_in_changes_between_members_as_percent_of_their_mean_size": 10.9}, "PBEsol against r²SCAN": {"on_each_member's_sign": {"agree": 5, "disagree": 0}, "on_each_pair's_order": {"agree": 7, "disagree": 0, "too_close_to_tell": 3}, "mean_difference": -0.216, "mean_absolute_difference_as_percent_of_the_mean_size": 12.3, "mean_absolute_difference_in_changes_between_members_as_percent_of_their_mean_size": 11.8}}}]}